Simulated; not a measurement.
{"formula": "Mg2Pd3Cu2", "space_group": "C2/m", "property": "electric field gradients and quadrupole couplings", "method": {"name": "r²SCAN", "program": "our DFT code", "known_error": "In our tests on 74 crystals, 83 quadrupole couplings of various elements lay typically 10% from the measured ones, and within 25% four times in five, though small ones can be far off."}, "notes": ["The gradients are for atoms at rest. Vzz is the tensor's principal value of largest size. A coupling is the size of eQVzz/h, for the isotope's tabulated quadrupole moment Q (Stone, IAEA, INDC(NDS)-0833, 2021). A site's number counts its element's sites in the structure's order."], "caution": "Some of these results are doubtful; see the notes after them.", "structure": {"cell": {"a": 8.308, "b": 4.019, "c": 6.157, "beta": 100.29}, "sites": [["Mg", "4i", 0.2994, 0, 0.8416], ["Pd", "2a", 0, 0, 0], ["Pd", "4i", 0.4081, 0, 0.2947], ["Cu", "4i", 0.1283, 0, 0.4296]], "relaxed_in": "r²SCAN", "starting_structure": "a calculated one from the Alexandria database"}, "values": {"sites": {"Mg": {"Vzz_1e21_V_per_m2": 0.56, "asymmetry": 0.26, "isotope": "25Mg", "quadrupole_coupling_size_MHz": 2.7, "highest_NQR_line_MHz": 0.799}, "Pd1": {"Vzz_1e21_V_per_m2": -6.17, "asymmetry": 0.97, "isotope": "105Pd", "quadrupole_coupling_size_MHz": 98.5, "highest_NQR_line_MHz": 26.2}, "Pd2": {"Vzz_1e21_V_per_m2": 2.29, "asymmetry": 0.27, "isotope": "105Pd", "quadrupole_coupling_size_MHz": 36.6, "highest_NQR_line_MHz": 10.8}, "Cu": {"Vzz_1e21_V_per_m2": -0.84, "asymmetry": 0.4, "Vzz_axis": "along its bonds to Cu and Pd", "isotope": "63Cu", "quadrupole_coupling_size_MHz": 4.45, "highest_NQR_line_MHz": 2.28}}}, "ground_state": {"method": "r²SCAN", "program": "our DFT code", "energy_above_hull_meV_per_atom": 74, "magnetic_order": "none"}, "notes_on_the_results": {"notes": ["By Löwdin's projections, Cu's d orbitals hold 9.82 electrons, and dxy + dx²−y² − (dxz + dyz)/2 − dz² is 0.00, with z along the axis of Vzz. These counts move charge from anions to cations, so they compare only between sites with like neighbours, and to about 0.03 electron. A positive imbalance makes Vzz more positive, but uneven p orbitals, which aren't counted, often outweigh it.", "The gradient at Pd1 and Pd2 is what is left of large parts that cancel. In our repeats of gradients over 0.3 × 10²¹ V/m² that passed our other checks, our DFT code's and VASP's sizes differed by over a quarter at 3 of 36 sites of Pd and 12 of 55 of Pt.", "At Mg, Pd1 and Pd2, a coarser mesh of k-points may change the gradient by up to a quarter, or by 0.04 × 10²¹ V/m² where it is small.", "Where the asymmetry is near 1, Vzz's sign and axis say little."]}, "run_times": {"this_property": ["Our DFT code, r²SCAN single point with electric field gradients, 2 runs (7 atoms): 20 s (1,920 k-points) and 36 s (4,032 k-points) on 16 vCPUs (AMD EPYC).", "Our DFT code, r²SCAN single point (7 atoms, 864 k-points): 46 s on 4 vCPUs (AMD EPYC).", "Together these used 18 vCPU-minutes."]}}